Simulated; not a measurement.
{"material": "amorphous Si₇₈C₂₂ at 2.515 g/cm³", "nominal_atomic_percent": {"C": 22.0, "Si": 78.0}, "how_its_cells_were_made": "Learned potentials (NEPs) cooled 6 melts of about 100 atoms (starting temperature 3000 to 3300 K) at 6.6 to 29 K/ps, at the stated density. Of several coolings of each, the amorphous one of lowest energy was annealed by the learned potential PET-MAD. The amorphous ones were 5 from the NEP fitted to PBEsol. VASP, in r²SCAN+rVV10 without spin, then relaxed each glass's atoms at 0 K. Springs hindered gas molecules from forming while it was hot. The density is an input. So fast a quench leaves far more dangling bonds than a real film has, and the composition may really crystallise or unmix.", "remarks": ["Some of these results are doubtful; see the notes after them."], "cell": "Number 1 of 5. One cell's values scatter about the glass's.", "atoms_in_the_cell": {"C": 22, "Si": 78}, "structure": {"method": "A learned potential's quench, last relaxed in r²SCAN+rVV10 by our DFT code.", "cubic_cell_side_angstrom": 11.747, "positions_angstrom": {"C": [[9.62, 3.43, 7.2], [10.47, 2.12, 9.66], [11.5, 8.49, 11.6], [5.93, 8.4, 11.22], [8.4, 9.95, 0.46], [11.33, 2.3, 0.95], [11.02, 5.28, 9.32], [8.79, 1.16, 0.12], [6.73, 2.81, 6.71], [7.48, 2.38, 9.39], [8.99, 4.19, 11.19], [8.84, 6.95, 11.25], [10.51, 11.0, 2.18], [1.03, 3.03, 8.0], [9.89, 7.93, 2.46], [11.25, 11.41, 11.13], [7.79, 5.44, 8.63], [8.89, 11.29, 9.29], [1.71, 10.4, 1.72], [9.15, 3.72, 2.42], [7.41, 10.04, 3.19], [11.24, 5.49, 0.9]], "Si": [[5.06, 7.62, 9.72], [11.55, 7.65, 3.52], [7.19, 1.31, 1.1], [9.28, 5.59, 9.91], [1.36, 7.48, 11.22], [3.75, 0.8, 6.83], [0.18, 10.7, 9.46], [3.87, 5.63, 2.67], [10.29, 0.59, 8.55], [11.67, 1.53, 10.97], [0.17, 5.45, 2.71], [11.34, 11.27, 3.92], [6.95, 10.67, 5.05], [5.73, 3.09, 9.76], [1.65, 0.11, 3.04], [0.17, 6.61, 8.24], [10.32, 7.2, 0.69], [11.0, 8.58, 9.59], [4.53, 11.06, 5.03], [9.16, 9.69, 2.2], [8.69, 9.45, 8.92], [10.2, 3.93, 0.87], [7.38, 0.57, 8.77], [7.72, 5.48, 0.06], [3.46, 1.42, 1.13], [5.63, 4.16, 2.06], [3.04, 10.89, 0.47], [5.58, 5.8, 5.95], [9.98, 1.05, 1.62], [6.88, 3.95, 5.24], [7.2, 9.1, 7.06], [2.86, 2.95, 4.93], [2.42, 10.45, 10.01], [3.87, 1.1, 3.58], [8.36, 2.09, 3.01], [0.92, 11.04, 7.0], [11.17, 1.74, 4.74], [1.27, 1.83, 6.48], [6.26, 5.44, 9.85], [2.96, 7.36, 1.33], [8.46, 7.0, 3.36], [9.25, 4.42, 5.63], [5.43, 11.29, 9.56], [3.75, 4.46, 6.61], [5.33, 2.59, 0.28], [10.75, 10.14, 5.95], [7.8, 5.03, 2.34], [3.23, 9.01, 4.86], [7.47, 1.0, 6.41], [1.82, 2.33, 9.68], [6.54, 8.29, 3.11], [3.38, 0.57, 9.12], [10.47, 3.87, 3.77], [7.85, 8.57, 11.01], [6.95, 10.8, 1.46], [9.1, 6.71, 5.62], [11.16, 7.77, 5.94], [7.92, 3.57, 7.99], [2.0, 4.75, 8.19], [5.01, 2.72, 7.47], [9.72, 1.62, 6.54], [2.03, 4.13, 3.07], [4.76, 7.25, 4.33], [1.85, 8.85, 2.85], [2.74, 8.17, 9.44], [2.64, 4.37, 10.53], [8.87, 2.48, 10.57], [9.27, 11.3, 11.13], [5.28, 10.19, 11.71], [1.3, 2.21, 1.83], [0.49, 5.34, 10.94], [5.22, 8.02, 1.13], [10.99, 3.51, 8.51], [6.05, 2.47, 3.64], [7.37, 6.69, 7.19], [0.0, 10.27, 0.78], [5.15, 9.42, 8.13], [2.82, 9.29, 7.24]]}}, "density": {"method": "It's an input.", "g_per_cm3": 2.51}, "pressure": {"method": "The static pressure at that density, in r²SCAN+rVV10 by our DFT code.", "known_error": "It was within 1.5 GPa of VASP's in 19 films. It depends on the quench, and isn't a prediction of a deposited film's stress.", "gpa": -3.6}, "thermal_conductivity": {"method": "Calculated by the harmonic theory of Allen and Feldman, in r²SCAN+rVV10 without spin, by our plane-wave PAW DFT code. That relaxed the cell's atoms again at its volume, to 0.003 eV/Å, and found its force constants by perturbation theory, at 500 eV and the k-point (¼, ¼, ¼). They were interpolated to 4×4×4 wavevectors. The long-ranged forces of the Born charges are left out in this cell, where the filled and empty levels at that k-point, which may be a defect's, lie within 0.5 eV, and the levels there are smeared by 0.05 eV. A mode's diffusivity sums its couplings to the others by the heat flux, and we gave that sum's delta function a Gaussian's standard deviation of 1.2 meV, which is four spacings of the lower half of the modes. The modes have Bose–Einstein statistics, and the structure is frozen at every temperature. Anharmonicity, the long free paths of sound waves, any electrons' heat and a film's interfaces are left out.", "known_error": "It failed its check, and can read far too low. For 17 films of silicon nitride, silicon and carbon at room temperature, it gave a median 0.7 of the measured value, and 0.4 to 1.0 for eight in ten. It told them apart no better than one constant does. Hydrogenated silicon came out at a third of the measured value, and a bulk diamond-like carbon at under a tenth. Three carbon films read 0.8 to 1.5 at room temperature, and 0.4 to 0.9 at 100 K.", "cautions": ["Some of these results are doubtful; see the notes after them."], "at_300_k_w_per_m_k": 0.726, "along_x_y_and_z_at_300_k_w_per_m_k": [0.721, 0.783, 0.673], "by_temperature_w_per_m_k": {"100 K": 0.387, "150 K": 0.541, "200 K": 0.633, "250 K": 0.69, "300 K": 0.726, "400 K": 0.767, "500 K": 0.787, "600 K": 0.799}, "notes_on_the_results": {"cautions": ["In this cell, halving or doubling the Gaussian changes the value at 100 K by 13%."]}}, "notes_on_the_results": {"remarks": ["1 of the 6 melts ended with crystallites or stacked layers, and is left out."]}, "run_times": ["r²SCAN+rVV10 relaxation, perturbation theory and Allen–Feldman sums in our DFT code (100 atoms): 1,308 s on 16 vCPUs (Intel Xeon)."]}